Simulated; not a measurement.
{"formula": "Ti(SeO3)2", "space_group": "P2_1/c", "property": "Seebeck coefficient against doping and temperature", "of": {"carriers": "holes"}, "method": {"name": "Boltzmann equation at a constant relaxation time, on HSE06's bands with spin–orbit coupling, as our own script fitted them to its levels and r²SCAN's", "program": "The DFT code and BoltzTraP2 26.3.1", "known_error": "In our only tests with gaps over 1 eV in r²SCAN, on three oxides and TiCoSb, whose gaps reach 2.2 eV, it fell short of all 14 measured coefficients, typically by a third. Our checks add no k-points between the lines that a note describes, so a value can occasionally be off by several times what they show, above all where many bands cross near an edge, as in a supercell."}, "notes": ["Each mass is that of one parabolic band with as many holes and the same conductivity or Seebeck coefficient.", "The values without an axis are for grains of all orientations side by side. In so low a symmetry the axes are the conductivity's principal ones, which are found anew at each doping and temperature.", "While one sign of carrier conducts, the coefficient depends on how the relaxation time changes with energy, and not on its length. The second set of values has scattering in proportion to the density of states, which in doped crystals missed measurements by more, nearly always falling short, and sometimes had the wrong sign.", "Doping only moves the Fermi level in the static crystal's bands, which is crude at 10²¹ per cm³. Phonon drag and polarons are left out, and whether the crystal can be so doped or so heated isn't calculated.", "The remaining notes are on the crystal's structure and ground state.", "The gap in r²SCAN is typically 20 to 30% too narrow, by our tests."], "caution": "Some of these results are doubtful; see the notes after them.", "values": {"net_doping_per_cm3": [1e+18, 1e+19, 1e+20, 1e+21], "seebeck_coefficient_microvolt_per_K": {"300 K": [736, 538, 344, 173], "600 K": [826, 627, 429, 234], "900 K": [856, 657, 459, 261]}, "seebeck_coefficient_with_scattering_by_density_of_states_microvolt_per_K": {"300 K": [619, 421, 233, 105], "600 K": [763, 565, 370, 193], "900 K": [827, 629, 431, 241]}, "seebeck_coefficient_by_axis_microvolt_per_K": {"best conducting": {"300 K": [732, 534, 342, 178], "600 K": [832, 634, 436, 242], "900 K": [860, 662, 464, 265]}, "second": {"300 K": [720, 522, 327, 146], "600 K": [835, 636, 438, 239], "900 K": [861, 663, 464, 265]}, "third": {"300 K": [770, 572, 377, 190], "600 K": [797, 598, 400, 205], "900 K": [834, 635, 437, 240]}}, "conductivity_over_relaxation_time_1e18_per_ohm_m_s": {"300 K": [0.0091, 0.091, 0.89, 8.2], "600 K": [0.0076, 0.076, 0.75, 7.3], "900 K": [0.0066, 0.066, 0.66, 6.4]}, "conductivity_over_relaxation_time_by_axis_1e18_per_ohm_m_s": {"best conducting": {"300 K": [0.016, 0.16, 1.5, 14], "600 K": [0.014, 0.14, 1.3, 13], "900 K": [0.012, 0.12, 1.2, 12]}, "second": {"300 K": [0.0067, 0.067, 0.65, 5.6], "600 K": [0.0046, 0.046, 0.46, 4.6], "900 K": [0.0042, 0.042, 0.42, 4.1]}, "third": {"300 K": [0.0047, 0.047, 0.47, 4.9], "600 K": [0.0046, 0.046, 0.45, 4.1], "900 K": [0.0035, 0.035, 0.35, 3.3]}}, "fermi_level_below_the_valence_band_top_eV": {"300 K": [-0.15, -0.09, -0.02, 0.05], "600 K": [-0.36, -0.24, -0.12, 0.0], "900 K": [-0.6, -0.42, -0.24, -0.05]}, "conductivity_mass_in_electron_masses": {"300 K": [3.1, 3.1, 3.2, 3.5], "600 K": [3.7, 3.7, 3.7, 3.9], "900 K": [4.3, 4.3, 4.3, 4.4]}, "seebeck_mass_in_electron_masses": {"300 K": [6.5, 6.5, 6.7, 7.5], "600 K": [6.5, 6.5, 6.5, 6.4], "900 K": [5.5, 5.5, 5.5, 5.3]}, "highest_power_factor_over_relaxation_time_1e10_W_per_m_K2_s": {"300 K": 24, "600 K": 40, "900 K": 44}, "doping_at_that_power_factor_per_cm3": {"300 K": 1e+21, "600 K": 1e+21, "900 K": 1e+21}, "seebeck_coefficient_at_that_power_factor_microvolt_per_K": {"300 K": 173, "600 K": 234, "900 K": 261}, "gap_of_these_bands_eV": 4.02}, "structure": {"cell": {"a": 4.772, "b": 8.333, "c": 6.846, "beta": 110.92}, "sites": [["Ti", "2a", 0, 0, 0], ["Se", "4e", 0.3655, 0.1419, 0.6786], ["O", "4e", 0.1003, 0.053, 0.7526], ["O", "4e", 0.26, 0.1615, 0.1715], ["O", "4e", 0.3342, 0.6538, 0.5931]], "relaxed_in": "r²SCAN", "starting_structure": "a measured one from the Crystallography Open Database"}, "ground_state": {"method": "r²SCAN", "program": "dft", "energy_above_hull_meV_per_atom": 0, "magnetic_order": "none"}, "notes_on_the_results": {"notes": ["The bands are r²SCAN's, corrected by a fit to HSE06's own levels at 51 k-points. Near the edges the fit misses a point that is left out of it by about 7 meV, on average.", "The bands have a gap of 4.02 eV, against a gap of 2.91 eV in r²SCAN with spin–orbit coupling.", "Within 0.3 eV of their top, the valence bands have maxima at Γ (one valley), at the zone-boundary point k = (0, 0, 0.5) (one valley, shared by 2 bands, 0.03 eV lower) and at a point near k = (0.08, 0.08, 0.38) (2 valleys, 0.11 eV lower). Here k is in the reciprocal axes of the conventional cell. Valleys with a barrier of under 15 meV between them count as one. Where two bands cross, the interpolation can make the crossing look like a valley.", "The sums count the calculated bands' states within 1.2 eV of the band edges, with BoltzTraP2's limit on the Fermi function's argument (fd._FD_XMAX) set to 60. For the second set, our script finds the mean squared velocity at each energy in bins of 0.005 meV, on up to eight randomly shifted k-meshes.", "BoltzTraP2 interpolated the bands from 682 k-points that symmetry leaves distinct, and misses further points near the edges by about 2 meV. The crystal's lattice planes lie up to 8.3 Å apart, so each k-point near a band edge was put on a line of 16 across the zone, at right angles to those planes. As a check, the sums were repeated with lines of half as many, and with a Fourier series that is smoother from one line to the next, each time with other random shifts. That changes the given tables of Seebeck coefficients and conductivities by 4% or less, with a coefficient's size taken as at least 86 μV/K and at most 500.", "The highest power factor is sought among the dopings of 10¹⁷ to 10²¹ per cm³ that give the coefficient the carriers' own sign, and leave the Fermi level within 0.5 eV of the gap. At 300, 600 and 900 K it is still rising at one of those limits."]}, "run_times": {"this_property": ["r²SCAN+SOC single point with band energies, 13 runs (18 atoms, 40 k-points): from 12 s (bands at 9 k-points) to 2.2 min (bands at 82 k-points) on 16 vCPUs, summing to 12 min.", "Gaussian-process model of a hybrid's correction to the bands, 4 runs: 2 to 3 s each on 4 vCPUs, summing to 10 s.", "HSE06+SOC single point with band energies, 4 runs (18 atoms, 20 k-points, light settings): from 73 s (bands at 9 k-points) to 92 s (bands at 12 k-points) on 32 vCPUs (AMD EPYC), summing to 5.6 min.", "BoltzTraP2, band interpolation and Boltzmann transport, 3 runs (18 atoms, 16 bands): from 28 s to 41 s (both of those: 682 irreducible k-points) on 4 vCPUs (AMD EPYC), summing to 1.7 min.", "BoltzTraP2, band interpolation and search for valleys (18 atoms, 16 bands, 276 irreducible k-points): 4 s on 4 vCPUs (AMD EPYC).", "Together these used 6.3 vCPU-hours."]}}